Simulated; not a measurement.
{"formula": "NiWO4", "space_group": "P2/c", "property": "the optical frequencies, with the atoms that move in each", "method": {"name": "lattice dynamics at Γ, starting from the crystal as relaxed in PBEsol", "program": "our DFT code", "run_in": "PBEsol", "as_run": ["Our DFT code calculated the vibrations at Γ by perturbation theory in PBEsol, for the relaxed crystal, in its magnetic order."], "in_general": "The harmonic frequencies at the zone centre of the primitive cell are calculated in the ground state's own method and magnetic order, for a metal or an insulator. They leave out the longitudinal shift, anharmonicity and the rest of the zone, so they can't show that a crystal is stable. Against 15 or more crystals' measurements, r²SCAN's and HSE06's highest frequency was typically 2 or 3% off, more if soft. Our DFT code gives the force constants, or VASP the forces on displaced atoms, from which our own scripts take them. The scripts impose the crystal's symmetry and the acoustic sum rule, and find the modes."}, "notes": ["Our DFT code calculated the vibrations at Γ by perturbation theory in PBEsol, for the relaxed crystal, in its magnetic order."], "structure": {"cell": {"a": 4.524, "b": 5.616, "c": 4.888, "beta": 89.87}, "sites": [["Ni", "2e", 0, 0.1532, 0.25], ["W", "2f", 0.5, 0.678, 0.25], ["O", "4g", 0.2375, 0.12, 0.5925], ["O", "4g", 0.2755, 0.3903, 0.0725]], "relaxed_in": "PBEsol", "starting_structure": "a measured one from the Crystallography Open Database"}, "values": {"lowest_optical_vibration_at_Γ_in_cm⁻¹": 101, "highest_vibration_at_Γ_without_the_longitudinal_shift_in_cm⁻¹": 823}, "notes_on_the_results": {"notes": ["Optical vibrations at Γ in cm⁻¹, each with the element that has the largest share of its kinetic energy: 101 (90% W), 144 (73% W), 173 (55% W), 182 (48% Ni), 203 (73% Ni), 219 (46% O), 225 (73% O), 231 (73% Ni), 239 (77% Ni), 259 (65% O), 277 (78% O), 297 (49% Ni), 315 (98% O), 324 (68% O), 325 (85% O), 329 (89% O), 340 (98% O), 366 (97% O), 386 (91% O), 411 (98% O), 443 (99% O), 454 (97% O), 483 (97% O), 492 (99% O), 535 (88% O), 536 (99% O), 641 (97% O), 653 (97% O), 672 (97% O), 701 (92% O), 740 (93% O), 808 (99% O), 823 (97% O). In a polar crystal these are the transverse frequencies.", "Each element's frequency in cm⁻¹, if one of its atoms moved in every primitive cell, all in step, with the other atoms held, as a root mean square over sites and directions: Ni 232, W 232 and O 501. The root mean square of all the frequencies at Γ, with the three acoustic ones as zero, is 430 cm⁻¹."]}, "run_times": {"this_calculation": ["Our DFT code, PBEsol DFPT Γ-point phonons with their ground state (24 atoms, 100 k-points, spin-polarised): 13 min on 16 vCPUs (AMD EPYC)."]}}